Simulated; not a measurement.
{"formula": "CaPdAgSn", "space_group": "F-43m", "property": "Bader charges", "method": {"name": "r²SCAN, with Bader's analysis of the density", "program": "our DFT code", "known_error": "In our tests on over 100 crystals, our DFT code's and VASP's mean charges of an element differed by 0.01 e in the median, and by about 0.3 e at most, in perchlorates, where our DFT code's match a calculation with all the electrons."}, "notes": ["A Bader charge is not an oxidation state: in a salt it's usually smaller, and in an alloy it also counts how the atoms share the space.", "Our own script averages the atoms' charges, and gives any maximum of the density on a bond between two like atoms of a non-metal or metalloid to those atoms.", "Electrons between the atoms, as in an electride, count as an atom's unless the density has a maximum there.", "The values leave out spin–orbit coupling."], "structure": {"cell": {"a": 6.859}, "sites": [["Ca", "4a", 0, 0, 0], ["Pd", "4c", 0.25, 0.25, 0.25], ["Ag", "4d", 0.75, 0.75, 0.75], ["Sn", "4b", 0.5, 0.5, 0.5]], "relaxed_in": "r²SCAN", "starting_structure": "a calculated one from the Alexandria database"}, "values": {"mean_charges_e": {"Ca": 1.35, "Pd": -0.82, "Ag": -0.43, "Sn": -0.11}, "mean_basin_volumes_Å3": {"Ca": 12.5, "Pd": 22.9, "Ag": 21.4, "Sn": 23.9}}, "ground_state": {"method": "r²SCAN", "program": "our DFT code", "energy_above_hull_meV_per_atom": 128, "magnetic_order": "none"}, "run_times": {"this_property": ["Our DFT code, r²SCAN single point with Bader charges (4 atoms, 14×14×14 k-mesh): 12 s on 4 vCPUs (AMD EPYC)."]}}